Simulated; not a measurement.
{"formula": "PdSeO3", "space_group": "P2_1/m", "property": "one free layer's structure and bands, and the energy to peel it off the crystal", "method": {"name": "r²SCAN+rVV10, with HSE06 for the gap that is marked so", "program": "dft", "known_error": "In our tests its exfoliation energies lay within the wide scatter of measurements for three crystals and 35% under the one measurement for a fourth, the gaps of 11 monolayers were on average a fifth narrower than tunnelling spectra give on a substrate (which itself narrows them), and the ionisation energies of three dichalcogenides were within 0.15 eV of the usual values on a substrate, so that with the narrow gaps their affinities came out 0.4 to 0.6 eV too large, while wide-gap BN's ionisation energy was 1.5 eV too small. Those tests were all without HSE06."}, "notes": ["X lies along the layer's a, and Y along its b.", "The layer's values leave out spin–orbit coupling.", "The shortest contact between the crystal's layers is O–O.", "The layer was relaxed with about 14 Å of vacuum between its images, keeping its symmetry, and wasn't tested for distortions or unstable vibrations. Its cell is converged to about 0.3% by its stress, with any steps made between relaxations in fixed cells.", "The space group and the ground state are the bulk crystal's, as are the sizes of the errors in the later notes, though their warnings about the method hold for the layer too.", "The remaining notes are on the crystal's structure and ground state.", "In our tests on compounds of Rh, Ir, Pd, Pt or Au with oxygen or a halogen, the gap in r²SCAN+rVV10 was typically 30 to 50% narrower than HSE06's, which may itself be too wide."], "caution": "Some of these results are doubtful; see the notes after them.", "structure": {"free_layer": {"layer_group_in_its_standard_setting": "p2_1/m11", "cell": {"a": 3.901, "b": 6.337, "gamma": 90.0}, "columns": ["element", "x", "y", "height_Å"], "atoms": [["Pd", 0.0, 0.0, 0.0], ["Pd", 0.0, 0.5, 0.0], ["Se", 0.4946, 0.25, -1.998], ["Se", 0.5054, 0.75, 1.998], ["O", 0.2439, 0.0368, -1.768], ["O", 0.2439, 0.4632, -1.768], ["O", 0.6976, 0.25, -0.38], ["O", 0.3024, 0.75, 0.38], ["O", 0.7561, 0.5368, 1.768], ["O", 0.7561, 0.9632, 1.768]], "relaxed_in": "r²SCAN+rVV10"}, "bulk_crystal": {"cell": {"a": 3.87, "b": 6.385, "c": 6.112, "beta": 96.4}, "sites": [["Pd", "2a", 0, 0, 0], ["Se", "2e", 0.4376, 0.25, 0.6696], ["O", "2e", 0.2926, 0.25, 0.9411], ["O", "4f", 0.2965, 0.5395, 0.2901]], "relaxed_in": "r²SCAN+rVV10", "starting_structure": "a measured one from the Crystallography Open Database"}}, "values": {"exfoliation_energy_meV_per_Å2": 25.8, "exfoliation_energy_meV_per_atom": 64, "layer_band_gap_eV": 1.46, "layer_gap_is_direct": false, "layer_least_direct_gap_eV": 1.65, "layer_valence_top_at": "X", "layer_conduction_bottom_at": "a point 0.6 of the way from Γ to Y", "layer_band_gap_hse06_eV": 2.96, "layer_ionisation_energy_eV": 5.5, "layer_electron_affinity_eV": 4.04, "layer_magnetic_order": "none", "layer_thickness_between_outermost_nuclei_Å": 4.0, "layer_strain_when_freed_percent": {"least": -0.8, "greatest": 0.8}, "layer_spacing_in_the_crystal_Å": 6.07, "shortest_contact_between_layers_Å": 2.9}, "ground_state": {"method": "r²SCAN+rVV10", "program": "dft", "energy_above_hull_meV_per_atom": 5, "magnetic_order": "none"}, "notes_on_the_results": {"notes": ["Where the edges lie is less sure than the gap, since other valleys may come close.", "In HSE06, by the DFT code, at the same positions and without spin–orbit coupling, the layer's gap is 2.96 eV, indirect by 0.25 eV. The crystal's gap in HSE06 is 2.84 eV."]}, "run_times": {"this_property": ["r²SCAN+rVV10 single point, 9 runs (10 atoms): from 7 s (120 k-points) to 37 s (24 k-points, cell with vacuum) on 4 vCPUs, summing to 2.6 min.", "r²SCAN+rVV10 relaxation in a fixed cell, 4 runs (10 atoms, 24 k-points, cell with vacuum): from 19 s (5 steps) to 40 s (4 steps) on 16 vCPUs, summing to 2.1 min.", "r²SCAN+rVV10 single point with band energies, 2 runs (10 atoms, 24 k-points, cell with vacuum): 17 s (bands at 70 k-points) and 26 s (bands at 29 k-points) on 16 vCPUs.", "HSE06 single point with band energies, 2 runs (10 atoms): 85 s (112 k-points, bands at 3 k-points) and 94 s (30 k-points, bands at 2 k-points) on 16 vCPUs (AMD EPYC).", "Together these used 1.7 vCPU-hours."]}}